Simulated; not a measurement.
{"formula": "YSc", "space_group": "Cm", "property": "orbital make-up of the electronic states", "method": {"name": "r²SCAN, with Löwdin's projections of the states", "program": "our DFT code", "known_error": "In our tests on 61 crystals, our DFT code and VASP agreed within 0.05 eV on a centre and 1 point on a share nine times in ten, but another choice of orbitals often changes a share by 10 to 60% of itself, and typically moves a centre by 0.1 eV, or by 0.3 for an early metal's d and 0.7 for a metal's p."}, "notes": ["Our DFT code projects the states on free atoms' orbitals, made orthogonal by Löwdin's method, and our own script averages over energy, so counts and shares are approximate.", "A shell's centre is the mean energy of the middle 80% of its filled states, over all its element's atoms, and its marks are the means around their 10% and 90% points. Its count includes its share of the bonds, so a formally empty shell has one too.", "Energies are from the Fermi level, and states are counted down to −17 eV. A shell may have gaps between its marks, so its centre is a mean and needn't be a level. Weight in a distant band can pull a mark far out, and the centre too.", "Densities of states are of both spins, and are converged to about 5%, except beside narrow peaks and in dips. Those at the Fermi level are averaged over about 0.1 eV, so beside a steep edge they take in its tail.", "The rest of the states lies in shells that aren't named, such as most elements' outer s, or in no orbital, as between the atoms. Most metals' empty p shells aren't projected on, so their neighbours' counts and shares take in part of that weight.", "The d shells of Y and Sc are wide enough to take in part of the neighbours' states, so their weight in the filled states and at the Fermi level can be too high.", "The remaining notes are on the crystal's structure and ground state.", "r²SCAN can give a metal moments that are too large, or that the real one lacks, and can choose the wrong order."], "caution": "The crystal's structure or ground state is in some doubt; see the notes after the results.", "structure": {"cell": {"a": 12.558, "b": 3.5, "c": 8.198, "beta": 104.33}, "sites": [["Y", "2a", 0, 0, 0], ["Y", "2a", 0.0482, 0, 0.6092], ["Y", "2a", 0.369, 0, 0.2786], ["Sc", "2a", 0.3162, 0, 0.6701], ["Sc", "2a", 0.6569, 0, 0.3402], ["Sc", "2a", 0.7188, 0, 0.9407]], "relaxed_in": "r²SCAN", "starting_structure": "a calculated one from the Alexandria database"}, "values": {"filled_shells": {"Y 4d": {"electrons_per_atom": 2.2, "centre_eV": -1.01, "lower_mark_eV": -2.2, "upper_mark_eV": -0.2}, "Sc 3d": {"electrons_per_atom": 1.7, "centre_eV": -0.77, "lower_mark_eV": -1.8, "upper_mark_eV": -0.2}}, "states_at_the_fermi_level_per_eV_per_atom": 0.8, "mean_states_per_eV_per_atom_in_ranges_from_the_fermi_level": {"−1.5 to 0 eV": 1.23, "−0.3 to 0 eV": 1.27, "0 to 0.3 eV": 0.9, "0 to 1.5 eV": 1.57}, "shares_at_the_fermi_level_percent": {"Sc 3d": 48, "Y 4d": 39, "the rest": 13}, "states_at_the_fermi_level_per_eV_per_atom_of_its_element": {"Y 4d": 0.62, "Sc 3d": 0.78}}, "ground_state": {"method": "r²SCAN", "program": "our DFT code", "energy_above_hull_meV_per_atom": 42, "magnetic_order": "antiferromagnetic", "kind_of_order_is_decided_in_this_method": false}, "notes_on_the_results": {"notes": ["Within 1.5 eV of the Fermi level the density of states, per eV and atom and averaged over about 0.1 eV, is highest (2.31) at +1.45 eV. Within 1.5 eV of the Fermi level it is lowest (0.79) at +0.05 eV.", "The remaining notes are on the crystal's structure and ground state.", "Another structure of this formula, one from Alexandria in space group Pmma, lies 11 meV per atom below the crystal.", "The magnetic order is undecided, since the lowest states are too close to rank with confidence."]}, "run_times": {"this_property": ["Our DFT code, r²SCAN single point with density of states (12 atoms, 150 k-points, 1,026-point k-mesh for the density of states, spin-polarised): 9.1 min on 16 vCPUs (Intel Xeon)."]}}